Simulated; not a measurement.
{"step": "Si3H8* → SiH3SiH2* + SiH3*", "covered_by": "Si*, 3 in the cell, or 2.6 a nm²", "face": "NiSi(111)", "about": "Part of a network of reactions for the thermal atomic layer deposition of NiSi on itself. The slab was cut from the crystal at rev-vdW-DF2's lattice (a = 5.156, b = 3.364, c = 5.600 Å), and is 8.2 Å thick, with its lowest 57% of atoms held and Ni and Si outermost. In rev-vdW-DF2 it had the lowest surface energy, by only 1 to 3%, of 39 endings of 9 low-index faces that aren't polar, each in its smallest cell, at chemical potentials midway between those of the film's equilibria with its two neighbouring solids. In rev-vdW-DF2's tests of this slab with Cl, CO and an adatom, a finer k-mesh than the energies' moved an energy of adsorption by up to 0.01 eV (0.8%), a wider cell (where the site was the same) by 0.009 eV (0.7%), and more held layers by 0.03 eV (2.3%), where the percentages are of those energies' mean size.", "method": "Plane-wave PAW DFT in our DFT code. rev-vdW-DF2 made the structures and vibrations, from starts that learned potentials proposed, and r²SCAN+rVV10, optB88-vdW and RPBE are single points on those structures. optB88-vdW is close kin to rev-vdW-DF2, so their agreement shows little. RPBE has no dispersion, so it binds large fragments too weakly, to the slab and to each other. A star marks what is adsorbed. Energies are electronic, with no zero-point energy unless they say so. PET-MAD ran with D3 dispersion. The slab is Ni42Si48, with its lowest 51 atoms held, in a cell of 1.16 nm² by 27.5 Å, with a dipole correction. Its k-mesh is 2×2 shifted for structures and 3×3 shifted for energies, which are extrapolated from a Gaussian smearing of 0.2 eV. Each energy had a search for lower electronic states. rev-vdW-DF2's also tested for a magnet, and the other methods have spin only where it found one. In a bond or a structure the slab's atoms are marked (s) and the layer's (l), and z is from the slab's highest atom under the layer alone. Atoms count as bonded within 1.22 times the sum of their covalent radii plus 0.1 Å, and hollows of different stacking aren't told apart. Wavenumbers are with the slab held still, so by the reduced mass the stretch of a bond to one of its atoms is too low, by up to about half where that atom is much the lighter. The layer is held still too, so the stretch of a heavy atom's bond to one of its light atoms can be several times too low. The layer serves as the surface. Its atoms stay near their places in the lowest arrangement found in which all touch the slab, and none of the slab's moves by over about 1.8 Å. Each energy is taken against that layer alone. Whatever the equation names is added to the whole layer. Whether such a layer would form, or last at a process's temperature, isn't tested here. Each reactant and product is at its lowest found, in a cell of its own with the whole layer. But Si3H8* was sought by landing the free molecule, so a lower form may lie behind a barrier. A path may pass through such a form, and the values still count from the given one.", "the_layer_alone_in_rev-vdW-DF2": {"copies_by_their_bonds": {"Si to 2 Ni and 3 Si": 3}}, "search": "The learned potential PET-MAD began 36 scans and 80 guesses with the bonds half made, and refined the lowest. DFT tried 1 of its lowest paths, and a lower one may exist. Moves between sites are taken to be faster than the step.", "known_errors": ["Against 15 barriers of small molecules on Ru, Rh, Ir and NiAl, derived from measurements (three are those of functionals that match molecular beams, one of them RPBE), the mean absolute error was 0.41 eV (46% of the mean size) in rev-vdW-DF2, 0.50 (55%) in r²SCAN+rVV10, 0.35 (39%) in optB88-vdW and 0.16 (18%) in RPBE. On average rev-vdW-DF2 put the 7 from the gas 0.56 eV (77%) too low, the 5 splittings on the surface 0.29 eV (31%) too low and the 3 recombinations 0.28 eV (22%) too high. In rev-vdW-DF2, 29 differences between them of over 0.2 eV (0.87 on average) were 58% off, and 86% had the right sign. So rev-vdW-DF2 missed our pass mark (0.2 eV and 25%, with differences under 50% off and 85% right in sign). RPBE met it. Trends between faces are barely tested. No measured case had a halogen, a precursor or a large ligand, or was on Mo or a silicide.", "That check is of clean faces. Among spectators only two values were checked, water's binding among O on Ru and CO's barrier to burning among O on Rh (with 0.44 of a layer, against the measured 0.5), and the mean absolute error was 0.18 eV (20% of the mean size) in rev-vdW-DF2, 0.33 (37%) in r²SCAN+rVV10, 0.18 (21%) in optB88-vdW and 0.27 (30%) in RPBE. These are too few for a pass.", "A lower arrangement may exist. A fragment that is no step's reactant has seldom had such a start.", "Of 161 random states and tops on covered faces, a search twice as long from another seed found one lower by over 0.1 eV for 29 (18%), by 1.12 eV at most, and only a higher one for 25. It found one for 1 of the 2 that had none.", "In 14 random cases with no spin in the narrower cells, VASP's r²SCAN+rVV10 gave the saddles' heights over their two ends within 0.008 eV of this program's on average (1.0% of their mean size), and 0.04 eV at worst."], "outcome": "The top is a saddle that was converged on DFT's forces, with a negative curvature along its mode. DFT relaxations from its two sides gave the structures before and after it. Those could stop at 0.05 eV/Å, so either may be a shelf and no true minimum. It's the highest point of a path of several stages, not all of which DFT followed. The reactants are still whole on both sides of this saddle, so it only changes how they're bound. ", "top_above_the_reactants_eV": {"covered": {"rev-vdW-DF2": 0.55, "r²SCAN+rVV10": 0.52, "optB88-vdW": 0.75, "RPBE": 1.07, "range": "0.55 eV, 76% of their mean size (0.23 eV without RPBE)"}, "clean": {"rev-vdW-DF2": 0.53, "r²SCAN+rVV10": 0.39, "optB88-vdW": 0.81, "RPBE": 0.87}}, "top_above_the_free_molecule_eV": {"covered": {"rev-vdW-DF2": 0.03, "r²SCAN+rVV10": 0.03, "optB88-vdW": 0.11, "RPBE": 1.36, "range": "1.33 eV, 348% of their mean size (0.08 eV without RPBE)", "signs": "too near zero to tell"}, "clean": {"rev-vdW-DF2": -0.07, "r²SCAN+rVV10": -0.25, "optB88-vdW": 0.14, "RPBE": 1.15}}, "top_above_the_products_eV": {"covered": {"rev-vdW-DF2": 1.54, "r²SCAN+rVV10": 1.67, "optB88-vdW": 1.7, "RPBE": 2.04, "range": "0.50 eV, 29% of their mean size (0.16 eV without RPBE)"}, "clean": {"rev-vdW-DF2": 1.95, "r²SCAN+rVV10": 1.98, "optB88-vdW": 2.23, "RPBE": 2.26}}, "reaction_energy_eV": {"covered": {"rev-vdW-DF2": -0.99, "r²SCAN+rVV10": -1.15, "optB88-vdW": -0.95, "RPBE": -0.97, "range": "0.20 eV, 20% of their mean size (0.20 eV without RPBE)", "signs": "agree"}, "clean": {"rev-vdW-DF2": -1.43, "r²SCAN+rVV10": -1.6, "optB88-vdW": -1.42, "RPBE": -1.39}}, "rise_of_the_top_from_the_clean_face_eV": {"rev-vdW-DF2": 0.1, "r²SCAN+rVV10": 0.27, "optB88-vdW": -0.03, "RPBE": 0.21, "range": "0.30 eV, 197% of their mean size (0.30 eV without RPBE)", "signs": "too near zero to tell"}, "rates": {"about": "By transition-state theory, at kT/h over the highest in free energy of the top and the two sides, with no tunnelling, diffusion or count of equivalent paths. Where two fragments meet, a constant is per site, and is to be multiplied by both coverages. The adsorbate's atoms vibrate harmonically on a rigid slab, with imaginary modes and those under 50 cm⁻¹ raised to that, which understates the entropy of what is loosely bound. They leave out the layer's own vibrations and the entropy of its arrangements.", "°C": [200, 300, 400], "forward": {"rev-vdW-DF2_zero_point_change_to_the_top_eV": -0.02, "rev-vdW-DF2_prefactor_over_the_top_at_300_°C_per_s": "4.8e+10", "log10_rate_constant_per_s": {"rev-vdW-DF2": [5.1, 6.0, 6.7], "r²SCAN+rVV10": [5.4, 6.3, 7.0], "optB88-vdW": [3.0, 4.3, 5.2], "RPBE": [-0.5, 1.5, 2.8], "range": [5.9, 4.8, 4.2], "range_without_RPBE": [2.4, 2.0, 1.8]}}, "backward": {"rev-vdW-DF2_zero_point_change_to_the_top_eV": -0.03, "rev-vdW-DF2_prefactor_over_the_top_at_300_°C_per_s": "1.1e+11", "log10_rate_constant_per_s": {"rev-vdW-DF2": [-5.0, -2.2, -0.3], "r²SCAN+rVV10": [-6.4, -3.4, -1.3], "optB88-vdW": [-6.7, -3.6, -1.5], "RPBE": [-10.4, -6.6, -4.0], "range": [5.4, 4.4, 3.7], "range_without_RPBE": [1.7, 1.4, 1.2]}}, "from_the_gas": {"about": "Of an ideal gas that is trapped at every collision, and then either leaves or takes this step, on 15 sites a nm².", "collisions_per_site_and_s_at_10_Pa": [8400.0, 7600.0, 7000.0], "log10_chance_per_collision": {"rev-vdW-DF2": [-6.2, -6.1, -5.9], "r²SCAN+rVV10": [-6.2, -6.0, -5.9], "optB88-vdW": [-7.1, -6.8, -6.5], "RPBE": [-20.4, -17.7, -15.8], "range": [14.2, 11.7, 9.9], "range_without_RPBE": [0.9, 0.8, 0.6]}}}, "in_rev-vdW-DF2": {"apart": {"Si3H8*": "no bond to the slab", "SiH3SiH2*": "Si to 1 Si", "SiH3*": "Si to 1 Si"}, "along_the_path": {"before": {"eV_against_the_top_on_the_structures_mesh": -0.56, "parting_Si5–Si8_Å": 2.35, "bonded": "no bond to the slab"}, "top": {"eV_against_the_top_on_the_structures_mesh": 0.0, "parting_Si5–Si8_Å": 2.62, "bonded": "Si to 1 Ni and 1 Si; H to 1 Ni; Si to 1 Si"}, "after": {"eV_against_the_top_on_the_structures_mesh": -0.04, "parting_Si5–Si8_Å": 2.88, "bonded": "Si to 1 Ni and 1 Si; H to 1 Ni; Si to 1 Si"}}, "at_the_top": {"bonds_to_the_slab_Å": {"Si5–Ni(s)": [2.32], "Si5–Si(s)": [2.56], "H6–Ni(s)": [1.65], "Si8–Si(s)": [2.65]}, "own_bonds_Å": {"Si1–H2": 1.49, "Si1–H3": 1.5, "Si1–H4": 1.49, "Si1–Si5": 2.35, "Si5–H6": 1.65, "Si5–H7": 1.51, "Si5–Si8": 2.62, "Si8–H9": 1.51, "Si8–H10": 1.5, "Si8–H11": 1.49}, "bader_charge_e": -0.01, "bader_charges_e": {"Si1": 2.08, "Si5": 0.99, "Si8": 1.88}, "work_function_eV": {"the_layer_alone": 4.85, "with_it": 4.62}, "wavenumbers_cm-1": "48i 63 74 113 123 140 157 209 233 290 422 430 451 483 489 529 620 703 806 830 862 893 898 905 1150 1366 2049 2064 2071 2132 2144 2148 2155", "structure_Å": "Si1 0.00 0.00 3.06; H2 -0.96 -1.12 2.83; H3 0.06 0.31 4.52; H4 1.36 -0.39 2.58; Si5 -0.71 1.95 1.97; H6 0.65 2.67 1.37; H7 -1.00 3.05 2.96; Si8 -3.31 1.91 2.25; H9 -2.96 1.16 3.51; H10 -4.61 1.30 1.80; H11 -3.53 3.34 2.59; Si(s) -2.16 1.84 -0.13; Ni(s) 0.00 2.59 -0.15"}}, "notes": ["Si3H8* is taken as it lands from the gas, with no full bond from its Si to the slab. A form with one may be much lower, and may be the one in which it lands on another face.", "In RPBE the reactant lies above the free molecule at this structure, so barriers and rates from that state mean little there."], "doubts": ["Some of these results are doubtful; see the notes after them."], "notes_on_the_results": {"doubts": ["In rev-vdW-DF2 3 of 5 starts of Si3H8* on the clean face didn't stay as they were. The lowest of those became SiH3SiH2SiH2* + H*, 0.87 eV below the given state, which may be short-lived."]}, "run_times": ["a search for a fragment's layers with the learned potential PET-MAD (111 atoms): 1,681 s on 16 vCPUs (AMD EPYC).", "anneals by molecular dynamics, and relaxations with a learned potential, and not DFT (93 atoms): 109 s on one shared H100.", "relaxations with a learned potential, and not DFT (93 atoms): 1 s on one shared H100.", "rev-vdW-DF2 relaxation of a slab in our DFT code, 3 runs (93 atoms): 56 to 65 s each on 16 vCPUs (AMD EPYC, Intel Xeon).", "rev-vdW-DF2 single point on a slab in our DFT code, with a search for lower electronic states, 4 runs (93 to 104 atoms): 30 to 668 s each on 16 vCPUs (AMD EPYC).", "a search for a fragment's poses with the learned potential PET-MAD (104 atoms): 778 s on 16 vCPUs (AMD EPYC).", "a search for a step's saddles with the learned potential PET-MAD (104 atoms): 3,541 s on 16 vCPUs (AMD EPYC).", "rev-vdW-DF2 search for a saddle and its ends in our DFT code, with the learned potential PET-MAD choosing the steps (104 atoms): 3,811 s on 16 vCPUs (Intel Xeon).", "r²SCAN+rVV10 single point on a slab in our DFT code, with a search for lower electronic states, 2 runs (93 to 104 atoms): 429 to 434 s each on 16 vCPUs (Intel Xeon).", "optB88-vdW single point on a slab in our DFT code, with a search for lower electronic states, 2 runs (93 to 104 atoms): 59 to 113 s each on 16 vCPUs (AMD EPYC, Intel Xeon).", "RPBE single point on a slab in our DFT code, with a search for lower electronic states, 2 runs (93 to 104 atoms): 44 s each on 16 vCPUs (AMD EPYC).", "rev-vdW-DF2 force constants of an adsorbate by finite differences in our DFT code, 2 runs (104 atoms): 318 to 765 s each on 16 vCPUs (AMD EPYC, Intel Xeon)."]}